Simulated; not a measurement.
{"formula": "Rh9IrZn2", "space_group": "P4/mmm", "property": "Mössbauer parameters", "of": {"nucleus": "193Ir"}, "method": {"name": "r²SCAN", "program": "dft", "known_error": "These runs use's own PAW data, which differ from the ground state's."}, "notes": ["Spin–orbit coupling is left out, which can move the gradients at and beside Ir. In our tests it moved some heavy elements' by next to nothing, and Bi's in Bi₂Se₃ by over half."], "values": {"sites": {"Ir": {"isomer_shift_mm_per_s": 0.72, "quadrupole_splitting_mm_per_s": -0.23, "Vzz_1e21_V_per_m2": -1.51, "asymmetry": 0, "Vzz_axis": "along c"}}}, "structure": {"cell": {"a": 3.8, "c": 11.403}, "sites": [["Rh", "1a", 0, 0, 0], ["Rh", "2e", 0, 0.5, 0.5], ["Rh", "2g", 0, 0, 0.3334], ["Rh", "4i", 0, 0.5, 0.1648], ["Ir", "1c", 0.5, 0.5, 0], ["Zn", "2h", 0.5, 0.5, 0.335]], "relaxed_in": "r²SCAN", "starting_structure": "a calculated one from the Alexandria database"}, "ground_state": {"method": "r²SCAN", "program": "dft", "energy_above_hull_meV_per_atom": 49, "magnetic_order": "none"}, "notes_on_the_results": {"notes": ["The parameters are for atoms at rest. Velocities are for the γ ray of 73 keV. The splitting has the sign of eQVzz, for the ground level's tabulated quadrupole moment Q of +751 mb (Stone, IAEA, INDC(NDS)-0833, 2021).", "At Ir, a coarser mesh of k-points changes the quadrupole splitting by 0.05 mm/s.", "By Löwdin's projections in the DFT code, Ir's d orbitals hold 7.80 electrons, and dxy + dx²−y² − (dxz + dyz)/2 − dz² is +0.01, with z along the axis of Vzz. These counts move charge from anions to cations, so they compare only between sites with like neighbours, and to about 0.03 electron. A positive imbalance makes Vzz more positive, but uneven p orbitals, which aren't counted, often outweigh it.", "The isomer shift is against Ir metal, from the density at the nucleus by a straight line that is fitted to the measured shifts of 7 sites. So few sites make the known error itself unsure, and five of them are complex ions, which we calculated in salts of our own choice."]}, "run_times": {"this_property": ["r²SCAN single point with electric field gradients (12 atoms, 1,152 k-points): 85 s on 4 vCPUs (Intel Xeon).", "r²SCAN single point with electric field gradients on a coarser k-mesh as a check (12 atoms, 486 k-points): 27 s on 4 vCPUs (Intel Xeon).", "r²SCAN single point (12 atoms, 486 k-points): 30 s on 4 vCPUs (Intel Xeon).", "Together these used 9.5 vCPU-minutes."]}}